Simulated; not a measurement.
{"formula": "RbTl2VCl5", "space_group": "Immm", "property": "relaxed structure and formation energy", "method": {"name": "r²SCAN+U+rVV10 (U = 1 eV on V)", "program": "our DFT code", "known_error": "On oxides and halides with a U in our tests, it missed measured formation enthalpies by 0.03 eV per atom and volumes by 2% on average. Its competing phases and elements may have used any of our builds. Put on one zero, their energies agreed within 0.13 meV per atom in nine of ten, but about one magnetic run in fifty ended in another state."}, "notes": ["A learned potential took the relaxation's first steps, and DFT finished it. No distortion of lower symmetry was looked for, except any that an order of spins or orbitals brings, so the crystal may be unstable against one.", "The values with spin–orbit coupling rest on a further run, with no atom moved and the spins started along c. All the others leave it out. In our tests on six compounds, our DFT code and VASP differed by 0.01 eV per atom on average in the coupling's effect on the formation energy.", "The hull is built from a list of measured and predicted phases of these elements, in the same method. Most of those were relaxed by a learned potential and then loosely by DFT, which in a few left the potential's cell as it was.", "The energies of the metals with a U, and of O₂, F₂ and Cl₂, each have a shift that is fitted to measured formation enthalpies.", "A label such as Cl1 counts that element's sites, in the structure's order.", "The formation energy is relative to bcc Rb, hcp Tl, V's fitted energy and Cl₂'s fitted energy.", "Our list of phases has no other structure of this formula, so none was compared.", "Its gap is called direct or indirect in the zone of the magnetic cell, which is twice as large as the crystal's primitive cell and folds its bands.", "In our tests on five chlorides and bromides, the gap in r²SCAN with a U was up to 1.5 eV too narrow.", "With spin–orbit coupling a gap in r²SCAN+U+rVV10 is usually too narrow, so it needn't be nearer the real one than the gap without.", "r²SCAN+U+rVV10 can choose the wrong magnetic order, or give one to a crystal that really has none."], "values": {"formation_energy_eV_per_atom": -1.546, "energy_above_hull_meV_per_atom": 41, "band_gap_eV": 2.68, "gap_is_direct": false, "least_direct_gap_eV": 2.71, "density_g_per_cm3": 4.59, "volume_Å3_per_atom": 29.04, "magnetic_order": "antiferromagnetic", "kind_of_order_is_decided_in_this_method": true, "net_moment_μB_per_formula_unit": 0.0, "formation_energy_with_spin_orbit_eV_per_atom": -1.505, "band_gap_with_spin_orbit_eV": 2.45, "dimensions_of_bonding": 3, "is_polar": false, "nearest_neighbours_Å": {"V–Cl": 2.42, "Tl–Cl": 3.1, "Rb–Cl": 3.52}, "neighbours": {"Rb": "10 Cl (8 at 3.52 and 2 at 3.59 Å)", "Tl": "7 Cl (1 at 3.10, 2 at 3.20 and 4 at 3.27 Å)", "V": "6 Cl (2 at 2.42 and 4 at 2.51 Å) [VCl₆ octahedron]", "Cl1": "2 V at 2.42 Å (180° apart), 2 Tl at 3.10 Å and 2 Rb at 3.59 Å", "Cl2": "1 V at 2.51 Å, 3 Tl (1 at 3.20 and 2 at 3.27 Å) and 2 Rb at 3.52 Å"}, "shortest_distances_of_other_pairs_Å": {"Tl–V": 3.94}, "lowest_mixture_of_other_formulas": [{"formula": "RbVCl3", "space_group": "P6_3/mmc", "share_of_atoms": 0.556, "formation_energy_eV_per_atom": -1.929, "structure_is_from": "the Materials Project"}, {"formula": "TlCl", "space_group": "Pm-3m", "share_of_atoms": 0.444, "formation_energy_eV_per_atom": -1.158, "structure_is_from": "the Materials Project"}], "energy_above_that_mixture_meV_per_atom": 41}, "structure": {"cell": {"a": 4.845, "b": 7.178, "c": 15.029}, "sites": [["Rb", "2a", 0, 0, 0], ["Tl", "4j", 0.5, 0, 0.2936], ["V", "2c", 0.5, 0.5, 0], ["Cl", "2d", 0.5, 0, 0.5], ["Cl", "8l", 0, 0.2446, 0.3811]], "relaxed_in": "r²SCAN+U+rVV10 (U = 1 eV on V)", "before_relaxation": {"source": "a calculated one from the Alexandria database", "space_group": "Immm", "cell": {"a": 4.913, "b": 7.375, "c": 15.229}, "sites": [["Rb", "2a", 0, 0, 0], ["Tl", "4j", 0.5, 0, 0.2946], ["V", "2c", 0.5, 0.5, 0], ["Cl", "2d", 0.5, 0, 0.5], ["Cl", "8l", 0, 0.2377, 0.3828]]}}, "notes_on_the_results": {"notes": ["Through its 7 Cl, Tl shares faces with 2 V, edges with 6 Tl, and corners with 1 Tl and 2 V. Through its 6 Cl, V shares faces with 4 Tl, and corners with 4 Tl and 2 V (V–Cl–V 180°). That count leaves out Rb.", "Occupations of the d shells' natural orbitals, out of 1 for each spin, with U = 1 eV on V: V, majority 0.99 × 2, 0.98, 0.16 × 2 and minority 0.13 × 2, 0.04 × 2, 0.03."]}, "run_times": {"relaxation_and_ground_state": ["The learned potential PET-OMat, first guess at the structure, which DFT may not use (9 atoms): 10 s on 4 vCPUs (AMD EPYC).", "Our DFT code, r²SCAN+U+rVV10 single point, 6 runs (spin-polarised): from 13 s (9 atoms, 48 k-points, light settings) to 22 s (9 atoms, 45 k-points) on 4 vCPUs (Intel Xeon), summing to 99 s.", "Our DFT code, r²SCAN+U+rVV10 single point, 3 runs (18 atoms, spin-polarised, light settings): from 9 s (36 k-points) to 14 s (30 k-points) on 16 vCPUs (Intel Xeon), summing to 34 s.", "Our DFT code, r²SCAN+U+rVV10 relaxation, 3 runs (spin-polarised): from 12 s (9 atoms, 144 k-points, 2 steps) to 61 s (18 atoms, 72 k-points, 4 steps) on 16 vCPUs, summing to 86 s.", "Our DFT code, r²SCAN+U+rVV10 single point (9 atoms, 48 k-points, light settings): 25 s on 4 vCPUs (Intel Xeon).", "Our DFT code, r²SCAN+U+rVV10 single point with band energies, 3 runs (18 atoms, spin-polarised): from 14 s (15 k-points, bands at 13 k-points) to 51 s (72 k-points, bands at 67 k-points) on 16 vCPUs (Intel Xeon), summing to 94 s.", "Our DFT code, r²SCAN+U+rVV10+SOC single point with band energies, 2 runs (18 atoms, 15 k-points): 44 s (bands at 13 k-points) and 72 s (with a search for the band edges over many further k-points) on 16 vCPUs (Intel Xeon).", "Together these used 97 vCPU-minutes."]}}